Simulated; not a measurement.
{"formula": "ZnFeSn2O6", "space_group": "P1", "property": "band gap and magnetic moments under pressure", "method": {"name": "r²SCAN+U (U = 2.5 eV on Fe), from cells of slightly less and more volume with the shape and atoms relaxed, at 0 K", "program": "dft", "known_error": "In our tests of r²SCAN on nine mostly stiff crystals without moments, the gap's dE/d ln V was on average 1.0 eV from the measured one and its dE/dP 7 meV per GPa, though a soft crystal's error per GPa can be many times that, and those tests say nothing of a magnet's slopes."}, "notes": ["The slopes leave out spin–orbit coupling, which can change them.", "The remaining notes are on the crystal's structure and ground state.", "In our tests on oxides, the gap in r²SCAN with a U missed measured ones by 0.5 eV on average, and was about as often too wide as too narrow.", "r²SCAN+U can choose the wrong magnetic order, or give one to a crystal that really has none.", "With a U, an order of the d orbitals can distort a crystal far more than it really does."], "caution": "Some of these results are doubtful; see the notes after them.", "structure": {"cell": {"a": 5.286, "b": 5.332, "c": 5.591, "alpha": 91.9, "beta": 116.69, "gamma": 119.45}, "sites": [["Zn", "1a", 0, 0, 0], ["Fe", "1a", 0.4547, 0.7175, 0.178], ["Sn", "1a", 0.0335, 0.5078, 0.5464], ["Sn", "1a", 0.4326, 0.2068, 0.645], ["O", "1a", 0.2329, 0.797, 0.3567], ["O", "1a", 0.2347, 0.9177, 0.8388], ["O", "1a", 0.527, 0.601, 0.8465], ["O", "1a", 0.5495, 0.4022, 0.3572], ["O", "1a", 0.9176, 0.3042, 0.8366], ["O", "1a", 0.9525, 0.1221, 0.3519]], "relaxed_in": "r²SCAN+U (U = 2.5 eV on Fe)", "starting_structure": "a calculated one, made by putting other elements into a structure from the Materials Project or the Crystallography Open Database and relaxing it with the learned potential PET-OMat"}, "values": {"gap_slope_with_pressure_meV_per_GPa": 7.6, "gap_slope_with_log_volume_eV": -1.15, "least_direct_gap_slope_with_log_volume_eV": null, "log_moment_slope_with_log_volume": 0.0, "hydrostatic_bulk_modulus_GPa": 152}, "ground_state": {"method": "r²SCAN+U", "program": "dft", "energy_above_hull_meV_per_atom": 42, "band_gap_eV": 0.67, "band_gap_with_spin_orbit_eV": 0.67, "magnetic_order": "antiferromagnetic", "kind_of_order_is_decided_in_this_method": false}, "notes_on_the_results": {"notes": ["With 2% less and more volume (steps of 0.02 in ln V), and the shape and atoms relaxed, in the same magnetic order, the pressure changes by +3.26 and −2.80 GPa, which is a bulk modulus of 152 GPa. Each 1% of volume changes a by 0.15%, b by 0.24% and c by 0.29%, and the angles too.", "The r²SCAN+U gap changes by +27 meV when squeezed and by −19 meV when stretched, so dE/d ln V is −1.15 eV and dE/dP is 7.6 meV per GPa.", "The least direct gap changes by +40 meV when squeezed and by −29 meV when stretched. Those make no single slope. The squeezed side alone gives a dE/d ln V of −1.99 eV and the stretched side −1.46, and neither counts as a result.", "The integral of the spin density's size, which is 0.40 μB per atom, changes by 0.00% when squeezed and by 0.00% when stretched, so d ln m/d ln V is 0.00.", "The remaining notes are on the crystal's structure and ground state.", "The crystal's relaxation began in space group R3 with 10 atoms in the primitive cell, and didn't keep that symmetry.", "The lowest calculated mixture of competing phases rests on the fitted energy of Fe, with which that metal's compounds are usually off by 0.1 eV for each of its atoms, and seldom by over 0.3. Alloys and other metal-rich compounds of Fe are left out in r²SCAN+U, and one of them might lower the mixture.", "The magnetic order is undecided, since the lowest states are too close to rank with confidence.", "The gap depends on the order: in r²SCAN+U and on the same k-points, another state, with a net moment of 4.0 μB per formula unit, has a gap that is 0.08 eV narrower."]}, "run_times": {"this_property": ["r²SCAN+U relaxation in a fixed cell, 11 runs (20 atoms, 168 k-points, spin-polarised): from 78 s (3 steps) to 2.8 min (5 steps) on 16 vCPUs (AMD EPYC), summing to 25 min.", "r²SCAN+U single point with band energies, 3 runs (20 atoms, 168 k-points, bands at 53 k-points, spin-polarised): 54 to 58 s each on 16 vCPUs (AMD EPYC), summing to 2.8 min.", "Together these used 7.4 vCPU-hours."]}}